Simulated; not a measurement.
{"formula": "CsZn4As3", "space_group": "P4/mmm", "property": "effective masses", "method": {"name": "r²SCAN without spin–orbit coupling or phonons, as the bare bands' conductivity masses, averaged over each edge's carriers at 300 K", "program": "The DFT code and BoltzTraP2 26.3.1"}, "notes": ["A carrier's mass is the harmonic mean over directions.", "The distance to the next band is the least at one k-point, among the states within 0.1 eV of the edge.", "Spin–orbit coupling splits a degenerate valence top, and can make the holes' density-of-states mass lighter."], "caution": "Some of these results are doubtful; see the notes after them.", "structure": {"cell": {"a": 4.171, "c": 10.708}, "sites": [["Cs", "1a", 0, 0, 0], ["Zn", "4i", 0, 0.5, 0.3473], ["As", "1b", 0, 0, 0.5], ["As", "2h", 0.5, 0.5, 0.2206]], "relaxed_in": "r²SCAN", "starting_structure": "a measured one from the Crystallography Open Database"}, "values": {"electron_mass_mₑ": 0.22, "electron_masses_by_direction_mₑ": {"in the ab plane": 0.15, "along c": 28}, "electron_density_of_states_mass_mₑ": 0.54, "effective_density_of_conduction_states_at_300_K_per_cm3": 1e+19, "conduction_bottom_at": "Γ", "distance_to_the_next_conduction_band_eV": 1.08, "hole_mass_mₑ": 0.47, "hole_masses_by_direction_mₑ": {"in the ab plane": 0.33, "along c": 3.4}, "hole_density_of_states_mass_mₑ": 1.6, "effective_density_of_valence_states_at_300_K_per_cm3": 4.9e+19, "valence_top_at": "Γ", "distance_to_the_next_valence_band_eV": 0.0}, "ground_state": {"method": "r²SCAN", "program": "dft", "energy_above_hull_meV_per_atom": 0, "magnetic_order": "none"}, "notes_on_the_results": {"notes": ["Two bands meet at the valence top.", "The gap of these bands, 0.20 eV, is well under HSE06's with spin–orbit coupling, 0.48, so a light band's mass is probably too light.", "The remaining notes are on the crystal's structure and ground state.", "Learned potentials relaxed some other structures of this formula and put them higher, and DFT didn't calculate them, so one may still be lower.", "In r²SCAN, a gap as narrow as this crystal's is often half the real one, or less."], "on_the_method": {"known_error": "These bands' gap is far from HSE06's, which our tests don't cover, and a light band's mass can then be off by a factor of two or more."}}, "run_times": {"this_property": ["r²SCAN single point with band energies, 2 runs (8 atoms, 128 k-points): 12 s (bands at 40 k-points) and 13 s (bands at 90 k-points) on 4 vCPUs (AMD EPYC).", "r²SCAN single point with band energies, 4 runs (8 atoms, 128 k-points): from 8 s (bands at 248 k-points) to 9 s (bands at 320 k-points) on 16 vCPUs (AMD EPYC), summing to 35 s.", "BoltzTraP2, band interpolation and Boltzmann transport (8 atoms, 4 bands, 568 irreducible k-points): 15 s on 4 vCPUs (AMD EPYC).", "Together these used 12 vCPU-minutes."]}}